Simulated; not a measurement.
{"formula": "BaPtAuZn2", "space_group": "I4mm", "property": "Bader charges", "method": {"name": "r²SCAN, with Bader's analysis of the density", "program": "our DFT code", "known_error": "In our tests on over 100 crystals, our DFT code's and VASP's mean charges of an element differed by 0.01 e in the median, and by about 0.3 e at most, in perchlorates, where our DFT code's match a calculation with all the electrons."}, "notes": ["A Bader charge is not an oxidation state: in a salt it's usually smaller, and in an alloy it also counts how the atoms share the space.", "Our own script averages the atoms' charges, and gives any maximum of the density on a bond between two like atoms of a non-metal or metalloid to those atoms.", "Electrons between the atoms, as in an electride, count as an atom's unless the density has a maximum there.", "The values leave out spin–orbit coupling."], "values": {"mean_charges_e": {"Ba": 1.33, "Pt": -1.14, "Au": -0.89, "Zn": 0.35}, "mean_basin_volumes_Å3": {"Ba": 25.2, "Pt": 26.8, "Au": 27.0, "Zn": 15.3}}, "structure": {"cell": {"a": 4.456, "c": 11.04}, "sites": [["Ba", "2a", 0, 0, 0], ["Pt", "2a", 0, 0, 0.3692], ["Au", "2a", 0, 0, 0.6236], ["Zn", "4b", 0, 0.5, 0.257]], "relaxed_in": "r²SCAN", "starting_structure": "a calculated one from the Open Quantum Materials Database"}, "ground_state": {"method": "r²SCAN", "program": "our DFT code", "energy_above_hull_meV_per_atom": 33, "magnetic_order": "none"}, "run_times": {"this_property": ["Our DFT code, r²SCAN single point with Bader charges (5 atoms, 864 k-points): 27 s on 4 vCPUs (AMD EPYC)."]}}